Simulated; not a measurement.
{"series": "Core levels after adsorption of RuCp2 on amorphous Al₂O₃", "what_changes": "how the surface is ended", "about": "These values are gathered from the members' own records, and the series may have further members that aren't given here. A pair of members is compared in the methods that have both. The methods disagree on it if two put it in opposite orders, each by more than any stated margin, and it's otherwise too close to tell if one is within that margin. Signs are counted likewise. A percentage is null where the mean size is within the margin. Agreement between methods doesn't show that they're right.", "quantities": [{"quantity": "Ru 3d5/2 binding energy from the clean face's vacuum level, in eV", "methods_and_checks": ["Plane-wave PAW DFT in VASP 6.6.1, as the difference of total energies with and without a core hole, corrected on a surface for the hole's periodic images. Each functional takes the same structure, which r²SCAN+rVV10 in our DFT code relaxed, mostly from a learned potential's proposal. Each element's binding energies are tied to one measured line, so the functionals' agreement on their size shows little, and it's their changes between members that test them. The runs have a frozen core, and on our test molecules r²SCAN's 2p shifts of Al, Si, P and S were on average 6 to 7% larger than all-electron PySCF's, by up to 0.6 eV, and some metals' were off by as large a share or more. A small shift whose initial- and final-state parts nearly cancel can be off by a larger one. A member with unlike atoms of an element gives the sort that its note names. Unless the quantity names an element, that atom can be of another element from one member to the next, as the one that binds comes first. Outside metals each face has its own zero, its vacuum level, so a change of binding energy between faces includes that of their potentials, and spectra wouldn't show it as it stands. Members can differ in their site and coverage, and their own records have the known errors."], "members": [{"member": "bare amorphous Al₂O₃", "note": "3d5/2 of Ru in RuCp2, bonded to 10 C, and to Al of the surface; its sort is unchecked against measurements", "r²SCAN": 288.0, "HSE06": 288.03, "PBEsol": 287.81}, {"member": "amorphous Al₂O₃ with 7.2 OH per nm²", "note": "3d5/2 of Ru in RuCp2 (which has no bond to the surface), bonded to 10 C; its sort is unchecked against measurements", "r²SCAN": 285.25, "HSE06": 285.24, "PBEsol": 285.14}], "agreement": {"margin": 0.1, "all methods": {"on_each_member's_sign": {"agree": 2, "disagree": 0}, "on_each_pair's_order": {"agree": 1, "disagree": 0}}, "HSE06 against r²SCAN": {"on_each_member's_sign": {"agree": 2, "disagree": 0}, "on_each_pair's_order": {"agree": 1, "disagree": 0}, "mean_difference": 0.01, "mean_absolute_difference_as_percent_of_the_mean_size": 0.0, "mean_absolute_difference_in_changes_between_members_as_percent_of_their_mean_size": 1.5}, "PBEsol against r²SCAN": {"on_each_member's_sign": {"agree": 2, "disagree": 0}, "on_each_pair's_order": {"agree": 1, "disagree": 0}, "mean_difference": -0.15, "mean_absolute_difference_as_percent_of_the_mean_size": 0.1, "mean_absolute_difference_in_changes_between_members_as_percent_of_their_mean_size": 2.9}}}, {"quantity": "shift from free RuCp2's Ru bonded to 10 C, in eV", "methods_and_checks": ["Plane-wave PAW DFT in VASP 6.6.1, as the difference of total energies with and without a core hole, corrected on a surface for the hole's periodic images. Each functional takes the same structure, which r²SCAN+rVV10 in our DFT code relaxed, mostly from a learned potential's proposal. Each element's binding energies are tied to one measured line, so the functionals' agreement on their size shows little, and it's their changes between members that test them. The runs have a frozen core, and on our test molecules r²SCAN's 2p shifts of Al, Si, P and S were on average 6 to 7% larger than all-electron PySCF's, by up to 0.6 eV, and some metals' were off by as large a share or more. A small shift whose initial- and final-state parts nearly cancel can be off by a larger one. A member with unlike atoms of an element gives the sort that its note names. Unless the quantity names an element, that atom can be of another element from one member to the next, as the one that binds comes first. Outside metals each face has its own zero, its vacuum level, so a change of binding energy between faces includes that of their potentials, and spectra wouldn't show it as it stands. Members can differ in their site and coverage, and their own records have the known errors."], "members": [{"member": "bare amorphous Al₂O₃", "note": "3d5/2 of Ru in RuCp2, bonded to 10 C, and to Al of the surface; counted from free RuCp2's Ru bonded to 10 C; its sort is unchecked against measurements", "r²SCAN": 2.23, "HSE06": 2.26, "PBEsol": 2.1}, {"member": "amorphous Al₂O₃ with 7.2 OH per nm²", "note": "3d5/2 of Ru in RuCp2 (which has no bond to the surface), bonded to 10 C; counted from free RuCp2's Ru bonded to 10 C; its sort is unchecked against measurements", "r²SCAN": -0.52, "HSE06": -0.52, "PBEsol": -0.58}], "agreement": {"margin": 0.1, "all methods": {"on_each_member's_sign": {"agree": 2, "disagree": 0}, "on_each_pair's_order": {"agree": 1, "disagree": 0}}, "HSE06 against r²SCAN": {"on_each_member's_sign": {"agree": 2, "disagree": 0}, "on_each_pair's_order": {"agree": 1, "disagree": 0}, "mean_difference": 0.015, "mean_absolute_difference_as_percent_of_the_mean_size": 1.1, "mean_absolute_difference_in_changes_between_members_as_percent_of_their_mean_size": 1.1}, "PBEsol against r²SCAN": {"on_each_member's_sign": {"agree": 2, "disagree": 0}, "on_each_pair's_order": {"agree": 1, "disagree": 0}, "mean_difference": -0.095, "mean_absolute_difference_as_percent_of_the_mean_size": 6.9, "mean_absolute_difference_in_changes_between_members_as_percent_of_their_mean_size": 2.5}}}, {"quantity": "C 1s binding energy from the clean face's vacuum level, in eV", "methods_and_checks": ["Plane-wave PAW DFT in VASP 6.6.1, as the difference of total energies with and without a core hole, corrected on a surface for the hole's periodic images. Each functional takes the same structure, which r²SCAN+rVV10 in our DFT code relaxed, mostly from a learned potential's proposal. Each element's binding energies are tied to one measured line, so the functionals' agreement on their size shows little, and it's their changes between members that test them. The runs have a frozen core, and on our test molecules r²SCAN's 2p shifts of Al, Si, P and S were on average 6 to 7% larger than all-electron PySCF's, by up to 0.6 eV, and some metals' were off by as large a share or more. A small shift whose initial- and final-state parts nearly cancel can be off by a larger one. A member with unlike atoms of an element gives the sort that its note names. Unless the quantity names an element, that atom can be of another element from one member to the next, as the one that binds comes first. Outside metals each face has its own zero, its vacuum level, so a change of binding energy between faces includes that of their potentials, and spectra wouldn't show it as it stands. Members can differ in their site and coverage, and their own records have the known errors."], "members": [{"member": "bare amorphous Al₂O₃", "note": "1s of C in RuCp2, bonded to H, 2 C and Ru; its sort is unchecked against measurements", "r²SCAN": 291.86, "HSE06": 291.98, "PBEsol": 291.87}, {"member": "amorphous Al₂O₃ with 7.2 OH per nm²", "note": "1s of C in RuCp2 (which has no bond to the surface), bonded to H, 2 C and Ru; its sort is unchecked against measurements", "r²SCAN": 289.42, "HSE06": 289.49, "PBEsol": 289.48}], "agreement": {"margin": 0.1, "all methods": {"on_each_member's_sign": {"agree": 2, "disagree": 0}, "on_each_pair's_order": {"agree": 1, "disagree": 0}}, "HSE06 against r²SCAN": {"on_each_member's_sign": {"agree": 2, "disagree": 0}, "on_each_pair's_order": {"agree": 1, "disagree": 0}, "mean_difference": 0.095, "mean_absolute_difference_as_percent_of_the_mean_size": 0.0, "mean_absolute_difference_in_changes_between_members_as_percent_of_their_mean_size": 2.0}, "PBEsol against r²SCAN": {"on_each_member's_sign": {"agree": 2, "disagree": 0}, "on_each_pair's_order": {"agree": 1, "disagree": 0}, "mean_difference": 0.035, "mean_absolute_difference_as_percent_of_the_mean_size": 0.0, "mean_absolute_difference_in_changes_between_members_as_percent_of_their_mean_size": 2.0}}}, {"quantity": "shift from free RuCp2's C bonded to H, 2 C and Ru, in eV", "methods_and_checks": ["Plane-wave PAW DFT in VASP 6.6.1, as the difference of total energies with and without a core hole, corrected on a surface for the hole's periodic images. Each functional takes the same structure, which r²SCAN+rVV10 in our DFT code relaxed, mostly from a learned potential's proposal. Each element's binding energies are tied to one measured line, so the functionals' agreement on their size shows little, and it's their changes between members that test them. The runs have a frozen core, and on our test molecules r²SCAN's 2p shifts of Al, Si, P and S were on average 6 to 7% larger than all-electron PySCF's, by up to 0.6 eV, and some metals' were off by as large a share or more. A small shift whose initial- and final-state parts nearly cancel can be off by a larger one. A member with unlike atoms of an element gives the sort that its note names. Unless the quantity names an element, that atom can be of another element from one member to the next, as the one that binds comes first. Outside metals each face has its own zero, its vacuum level, so a change of binding energy between faces includes that of their potentials, and spectra wouldn't show it as it stands. Members can differ in their site and coverage, and their own records have the known errors."], "members": [{"member": "bare amorphous Al₂O₃", "note": "1s of C in RuCp2, bonded to H, 2 C and Ru; counted from free RuCp2's C bonded to H, 2 C and Ru; its sort is unchecked against measurements", "r²SCAN": 1.78, "HSE06": 1.81, "PBEsol": 1.65}, {"member": "amorphous Al₂O₃ with 7.2 OH per nm²", "note": "1s of C in RuCp2 (which has no bond to the surface), bonded to H, 2 C and Ru; counted from free RuCp2's C bonded to H, 2 C and Ru; its sort is unchecked against measurements", "r²SCAN": -0.67, "HSE06": -0.68, "PBEsol": -0.74}], "agreement": {"margin": 0.1, "all methods": {"on_each_member's_sign": {"agree": 2, "disagree": 0}, "on_each_pair's_order": {"agree": 1, "disagree": 0}}, "HSE06 against r²SCAN": {"on_each_member's_sign": {"agree": 2, "disagree": 0}, "on_each_pair's_order": {"agree": 1, "disagree": 0}, "mean_difference": 0.01, "mean_absolute_difference_as_percent_of_the_mean_size": 1.6, "mean_absolute_difference_in_changes_between_members_as_percent_of_their_mean_size": 1.6}, "PBEsol against r²SCAN": {"on_each_member's_sign": {"agree": 2, "disagree": 0}, "on_each_pair's_order": {"agree": 1, "disagree": 0}, "mean_difference": -0.1, "mean_absolute_difference_as_percent_of_the_mean_size": 8.2, "mean_absolute_difference_in_changes_between_members_as_percent_of_their_mean_size": 2.4}}}]}